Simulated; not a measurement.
{"formula": "Sc4InSnN2", "space_group": "P-6m2", "property": "electric field gradients and quadrupole couplings", "method": {"name": "r²SCAN", "program": "dft", "known_error": "In our tests on 74 crystals, 83 quadrupole couplings of various elements lay typically 10% from the measured ones, and within 25% four times in five, though small ones can be far off."}, "notes": ["The gradients are for atoms at rest. Vzz is the tensor's principal value of largest size. A coupling is the size of eQVzz/h, for the isotope's tabulated quadrupole moment Q (Stone, IAEA, INDC(NDS)-0833, 2021). A site's number counts its element's sites in the structure's order.", "Spin–orbit coupling is left out, which can move the gradients at and beside In and Sn. In our tests it moved some heavy elements' by next to nothing, and Bi's in Bi₂Se₃ by over half."], "caution": "Some of these results are doubtful; see the notes after them.", "values": {"sites": {"Sc1": {"Vzz_1e21_V_per_m2": 1.14, "asymmetry": 0.0, "isotope": "45Sc", "quadrupole_coupling_size_MHz": 6.07, "highest_NQR_line_MHz": 1.3}, "Sc2": {"Vzz_1e21_V_per_m2": 1.19, "asymmetry": 0.0, "isotope": "45Sc", "quadrupole_coupling_size_MHz": 6.34, "highest_NQR_line_MHz": 1.36}, "In": {"Vzz_1e21_V_per_m2": -28.9, "asymmetry": 0.0, "Vzz_axis": "along c", "isotope": "115In", "quadrupole_coupling_size_MHz": 539, "highest_NQR_line_MHz": 89.8}, "Sn": {"Vzz_1e21_V_per_m2": -33.2, "asymmetry": 0.0}, "N": {"Vzz_1e21_V_per_m2": 0.25, "asymmetry": 0.0, "isotope": "14N", "quadrupole_coupling_size_MHz": 0.122, "highest_NQR_line_MHz": 0.091}}}, "structure": {"cell": {"a": 3.281, "c": 14.617}, "sites": [["Sc", "2g", 0, 0, 0.3338], ["Sc", "2h", "1/3", "2/3", 0.1708], ["In", "1a", 0, 0, 0], ["Sn", "1d", "1/3", "2/3", 0.5], ["N", "2i", "2/3", "1/3", 0.2531]], "relaxed_in": "r²SCAN", "starting_structure": "a calculated one from the Open Quantum Materials Database"}, "ground_state": {"method": "r²SCAN", "program": "dft", "energy_above_hull_meV_per_atom": 40, "magnetic_order": "none"}, "notes_on_the_results": {"notes": ["By Löwdin's projections, In's p orbital along the axis of Vzz holds 1.17 electrons, and the two across it 0.64 each on average. These counts move charge from anions to cations, so they compare only between sites with like neighbours, and to about 0.03 electron. In our tests such counts followed large changes of a gradient, but not always those of about 10%.", "At Sc1, Sc2, Sn and N, a coarser mesh of k-points may change the gradient by up to a quarter, or by 0.04 × 10²¹ V/m² where it is small."]}, "run_times": {"this_property": ["r²SCAN single point with electric field gradients (8 atoms, 3,750 k-points): 19 s on 16 vCPUs (AMD EPYC).", "r²SCAN single point with electric field gradients (8 atoms, 1,805 k-points): 25 s on 4 vCPUs (AMD EPYC).", "r²SCAN single point (8 atoms, 900 k-points): 24 s on 4 vCPUs (AMD EPYC).", "Together these used 8.3 vCPU-minutes."]}}